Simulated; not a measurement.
{"formula": "V4SiC3", "space_group": "P6_3/mmc", "property": "electric field gradients and quadrupole couplings", "method": {"name": "r²SCAN", "program": "dft", "known_error": "In our tests on 74 crystals, 83 quadrupole couplings of various elements lay typically 10% from the measured ones, and within 25% four times in five, though small ones can be far off."}, "notes": ["The gradients are for atoms at rest. Vzz is the tensor's principal value of largest size. A coupling is the size of eQVzz/h, for the isotope's tabulated quadrupole moment Q (Stone, IAEA, INDC(NDS)-0833, 2021). A site's number counts its element's sites in the structure's order."], "caution": "Some of these results are doubtful; see the notes after them.", "values": {"sites": {"V1": {"Vzz_1e21_V_per_m2": 1.2, "asymmetry": 0.0, "Vzz_axis": "along c", "isotope": "51V", "quadrupole_coupling_size_MHz": 1.51, "highest_NQR_line_MHz": 0.323}, "V2": {"Vzz_1e21_V_per_m2": -0.45, "asymmetry": 0.0, "Vzz_axis": "along c", "isotope": "51V", "quadrupole_coupling_size_MHz": 0.571, "highest_NQR_line_MHz": 0.122}, "Si": {"Vzz_1e21_V_per_m2": -7.51, "asymmetry": 0.0}, "C1": {"Vzz_1e21_V_per_m2": -0.22, "asymmetry": 0.0}, "C2": {"Vzz_1e21_V_per_m2": 0.12, "asymmetry": 0.0}}}, "structure": {"cell": {"a": 2.926, "c": 21.752}, "sites": [["V", "4e", 0, 0, 0.1608], ["V", "4f", "1/3", "2/3", 0.0562], ["Si", "2c", "1/3", "2/3", 0.25], ["C", "2a", 0, 0, 0], ["C", "4f", "1/3", "2/3", 0.6116]], "relaxed_in": "r²SCAN", "starting_structure": "a calculated one from the Open Quantum Materials Database"}, "ground_state": {"method": "r²SCAN", "program": "dft", "energy_above_hull_meV_per_atom": 66, "magnetic_order": "none"}, "notes_on_the_results": {"notes": ["By Löwdin's projections, V1's d orbitals hold 3.97 electrons, and dxy + dx²−y² − (dxz + dyz)/2 − dz² is −0.03, with z along the axis of Vzz; V2's d orbitals hold 3.79 electrons, and dxy + dx²−y² − (dxz + dyz)/2 − dz² is 0.00, with z along the axis of Vzz. These counts move charge from anions to cations, so they compare only between sites with like neighbours, and to about 0.03 electron. A positive imbalance makes Vzz more positive, but uneven p orbitals, which aren't counted, often outweigh it.", "At Si, C1 and C2, a coarser mesh of k-points may change the gradient by up to a quarter, or by 0.04 × 10²¹ V/m² where it is small."]}, "run_times": {"this_property": ["r²SCAN single point with electric field gradients (16 atoms, 1,452 k-points): 9 s on 16 vCPUs (AMD EPYC).", "r²SCAN single point with electric field gradients (16 atoms, 867 k-points): 18 s on 4 vCPUs (AMD EPYC).", "r²SCAN single point (16 atoms, 867 k-points): 23 s on 4 vCPUs (AMD EPYC).", "Together these used 5.1 vCPU-minutes."]}}